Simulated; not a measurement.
{"formula": "HfTiNi4", "space_group": "F-43m", "property": "Bader charges", "method": {"name": "r²SCAN, with Bader's analysis of the density", "program": "our DFT code", "known_error": "In our tests on over 100 crystals, our DFT code's and VASP's mean charges of an element differed by 0.01 e in the median, and by about 0.3 e at most, in perchlorates, where our DFT code's match a calculation with all the electrons."}, "notes": ["A Bader charge is not an oxidation state: in a salt it's usually smaller, and in an alloy it also counts how the atoms share the space.", "Our own script averages the atoms' charges, and gives any maximum of the density on a bond between two like atoms of a non-metal or metalloid to those atoms.", "Electrons between the atoms, as in an electride, count as an atom's unless the density has a maximum there.", "The values leave out spin–orbit coupling."], "structure": {"cell": {"a": 6.757}, "sites": [["Hf", "4a", 0, 0, 0], ["Ti", "4c", 0.25, 0.25, 0.25], ["Ni", "16e", 0.6245, 0.6245, 0.6245]], "relaxed_in": "r²SCAN", "starting_structure": "a calculated one from the Alexandria database"}, "values": {"mean_charges_e": {"Hf": 1.5, "Ti": 1.35, "Ni": -0.71}, "mean_basin_volumes_Å3": {"Hf": 13.5, "Ti": 10.5, "Ni": 13.3}}, "ground_state": {"method": "r²SCAN", "program": "our DFT code", "energy_above_hull_meV_per_atom": 74, "magnetic_order": "none"}, "run_times": {"this_property": ["Our DFT code, r²SCAN single point with Bader charges (6 atoms, 11×11×11 k-mesh): 10 s on 4 vCPUs (AMD EPYC)."]}}